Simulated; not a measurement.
{"formula": "Tl5PaS6", "space_group": "C2/m", "property": "relaxed structure and formation energy", "method": {"name": "r²SCAN+rVV10", "program": "dft", "known_error": "On compounds of Pa to Cm in our tests, with or without rVV10, it missed over 50 measured formation enthalpies by 0.07 to 0.08 eV per atom and 147 volumes by 2.2% on average. Its competing phases and elements may have used any of our builds. Put on one zero, their energies agreed within 0.13 meV per atom in nine of ten, but about one magnetic run in fifty ended in another state."}, "notes": ["A learned potential took the relaxation's first steps, and DFT finished it. No distortion of lower symmetry was looked for, except any that an order of spins or orbitals brings, so the crystal may be unstable against one.", "The values with spin–orbit coupling rest on a further run, with no atom moved. All the others leave it out. With Pa to Cm we haven't tested the coupling's effect on the formation energy against measurement, and it can differ much between functionals and between programs.", "The hull is built from a list of measured and predicted phases of these elements, in the same method. Most of those were relaxed by a learned potential and then loosely by DFT, which in a few left the potential's cell as it was.", "In our tests the cohesive energies of Th to Cm missed by up to 1 eV per atom.", "Without spin–orbit coupling, which lowers free atoms of Tl, Pb, Bi and Po, the cohesive energy is too high.", "The states at the Fermi level are averaged over about 0.1 eV.", "A label such as Tl1 counts that element's sites, in the structure's order.", "The formation energy is relative to hcp Tl, tetragonal Pa and orthorhombic S₈.", "Our list of phases has no other structure of this formula, so none was compared.", "Few compounds of Pa have been made, so a missing competing phase is likelier than usual.", "Protactinium has no stable isotope, so this crystal is radioactive."], "structure": {"cell": {"a": 7.099, "b": 12.257, "c": 7.663, "beta": 106.75}, "sites": [["Tl", "2a", 0, 0, 0], ["Tl", "4g", 0, 0.3258, 0], ["Tl", "4h", 0, 0.1646, 0.5], ["Pa", "2d", 0, 0.5, 0.5], ["S", "4i", 0.2713, 0, 0.7214], ["S", "8j", 0.2219, 0.3474, 0.707]], "relaxed_in": "r²SCAN+rVV10", "before_relaxation": {"source": "a calculated one from the Alexandria database", "space_group": "C2/m", "cell": {"a": 7.2, "b": 12.554, "c": 7.718, "beta": 106.7}, "sites": [["Tl", "2a", 0, 0, 0], ["Tl", "4g", 0, 0.3294, 0], ["Tl", "4h", 0, 0.1657, 0.5], ["Pa", "2d", 0, 0.5, 0.5], ["S", "4i", 0.2751, 0, 0.7203], ["S", "8j", 0.2207, 0.3497, 0.7065]]}}, "values": {"formation_energy_eV_per_atom": -0.782, "energy_above_hull_meV_per_atom": 19, "cohesive_energy_eV_per_atom": 3.87, "band_gap_eV": 0.0, "states_at_fermi_level_per_eV_per_atom": 0.57, "unenhanced_sommerfeld_coefficient_mJ_per_K2_per_mol_of_atoms": 1.35, "density_g_per_cm3": 7.52, "volume_Å3_per_atom": 26.6, "magnetic_order": "none", "formation_energy_with_spin_orbit_eV_per_atom": -0.734, "band_gap_with_spin_orbit_eV": 0.0, "states_at_fermi_level_with_spin_orbit_per_eV_per_atom": 0.57, "dimensions_of_bonding": 3, "is_polar": false, "nearest_neighbours_Å": {"Pa–S": 2.66, "Tl–S": 2.87}, "neighbours": {"Tl1": "6 S (4 at 3.14 and 2 at 3.26 Å) [TlS₆ octahedron, angles 73 to 107°]", "Tl2": "6 S (2 at 3.10, 2 at 3.12 and 2 at 3.30 Å) [TlS₆ octahedron, angles 74 to 103°]", "Tl3": "6 S (2 at 2.87, 2 at 2.93 and 2 at 2.96 Å) [TlS₆ octahedron, angles 80 to 95°]", "Pa": "6 S at 2.66 Å [PaS₆ octahedron]", "S1": "1 Pa at 2.66 Å and 5 Tl (2 at 2.96, 2 at 3.12 and 1 at 3.26 Å)", "S2": "1 Pa at 2.66 Å and 5 Tl at 2.87 to 3.30 Å"}, "shortest_distances_of_other_pairs_Å": {"Tl–Tl": 3.99}, "lowest_mixture_of_other_formulas": [{"formula": "Tl3PaS4", "space_group": "Cmmm", "share_of_atoms": 0.667, "formation_energy_eV_per_atom": -1.038, "structure_is_from": "OQMD"}, {"formula": "TlS", "space_group": "I4/mcm", "share_of_atoms": 0.333, "formation_energy_eV_per_atom": -0.329, "structure_is_from": "the Materials Project"}], "energy_above_that_mixture_meV_per_atom": 19}, "notes_on_the_results": {"notes": ["Through their 6 S, Tl1 and Tl2 each share edges with 10 Tl and 2 Pa, and corners with 4 Tl (Tl–S–Tl 166 to 169°) and 2 Pa. Through its 6 S, Tl3 shares edges with 9 Tl and 3 Pa, and corners with 6 Tl (Tl–S–Tl 166 to 169°). Through its 6 S, Pa shares edges with 12 Tl, and corners with 6 Tl.", "No lower state came from starting with parallel or opposed spins."]}, "run_times": {"relaxation_and_ground_state": ["The learned potential PET-MAD, first guess at the structure, which DFT may not use (12 atoms): 12 s on 4 vCPUs (AMD EPYC).", "r²SCAN+rVV10 single point, 2 runs (12 atoms): 14 s (96 k-points, light settings) and 29 s (30 k-points, spin-polarised) on 4 vCPUs (Intel Xeon).", "r²SCAN+rVV10 single point, 9 runs (light settings): from 9 s (12 atoms, 108 k-points) to 36 s (24 atoms, 72 k-points, spin-polarised) on 16 vCPUs, summing to 3.0 min.", "r²SCAN+rVV10 relaxation, 2 runs (12 atoms): 30 s (294 k-points, 4 steps) and 40 s (5×5×5 k-mesh, 10 steps) on 16 vCPUs (Intel Xeon).", "r²SCAN+rVV10 single point with band energies (12 atoms, 180 k-points, bands at 219 k-points): 19 s on 16 vCPUs (Intel Xeon).", "r²SCAN+rVV10 single point with density of states (12 atoms, 63 k-points, 504-point k-mesh for the density of states): 16 s on 16 vCPUs (Intel Xeon).", "r²SCAN+rVV10+SOC single point with density of states (12 atoms, 63 k-points, 504-point k-mesh for the density of states): 39 s on 16 vCPUs (Intel Xeon).", "Together these used 90 vCPU-minutes."]}}